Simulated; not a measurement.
{"formula": "ZrVZn4", "space_group": "F-43m", "property": "magnetic ground state among collinear orders", "method": {"name": "r²SCAN", "program": "dft", "known_error": "On metals of V to Ni other than oxides and halides in our tests, it told rightly whether a magnet has a net moment or is an antiferromagnet in 82 of 96, made strong magnets' net moments 14% too large on average, and gave moments to 13 of 22 that have no magnetic order. Its competing phases and elements may have used any of our builds. Put on one zero, their energies agreed within 0.13 meV per atom in nine of ten, but about one magnetic run in fifty ended in another state."}, "notes": ["The moments are spins alone, and a site's is that within a sphere whose radius is about 0.4 of its atom's shortest bond.", "Moments that are too large can reverse the polarisation's sign, as they do in iron.", "In our tests r²SCAN made most magnetic metals' net moments too large, a few by over half. A weak moment can be several times too large, and even a large one may not be real."], "caution": "Some of these results are doubtful; see the notes after them.", "values": {"magnetic_order": "ferromagnetic", "kind_of_order_is_decided_in_this_method": true, "net_moment_μB_per_formula_unit": 2.81, "magnetisation_T": 0.36, "site_moments_μB": {"V": 2.53}, "spin_polarisation_at_fermi_level_percent": -33, "list_of_orders": [{"order": "parallel spins", "energy_meV_per_magnetic_atom": 0}, {"order": "spins opposed in 2/3 of the V–V pairs at 5.06 Å and 1/3 at 7.16 Å", "energy_meV_per_magnetic_atom": 26}, {"order": "spins opposed in half of the V–V pairs at 5.06 Å and all at 7.16 Å", "energy_meV_per_magnetic_atom": 29}, {"order": "spins opposed in 1/4 of the V–V pairs at 5.06 Å and half at 7.16 Å", "energy_meV_per_magnetic_atom": 49}]}, "structure": {"cell": {"a": 7.161}, "sites": [["Zr", "4a", 0, 0, 0], ["V", "4c", 0.25, 0.25, 0.25], ["Zn", "16e", 0.6249, 0.6249, 0.6249]], "relaxed_in": "r²SCAN", "starting_structure": "a calculated one from the Alexandria database"}, "ground_state": {"method": "r²SCAN", "program": "dft", "energy_above_hull_meV_per_atom": 0}, "notes_on_the_results": {"notes": ["By their coarse meshes of k-points, the list's energies can be several meV off.", "The polarisation is averaged over about 0.1 eV, and is negative since it favours the minority spin.", "This is the lowest state found from six collinear starts. The list's distances and energies, per V, are from rougher runs with fewer k-points, on the structure relaxed from parallel spins. With the two compared states relaxed and with the full k-points, the best other state of short period (spins opposed in half of the pairs at 5.06 Å and all at 7.16 Å) lies 27 meV per V higher. An order that turns over less often, as with two layers up and two down, or unevenly, as with one spin in four, lies closer to parallel spins, at +26 meV per V in the rougher runs, but isn't counted as the best other state. The list leaves out further states, from +50 up.", "It isn't a half-metal: the majority spin has a gap of 0.33 eV, but the Fermi level lies 0.14 eV below it."]}}